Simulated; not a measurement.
{"formula": "CaAlSiO4F", "space_group": "C2/c", "property": "relaxed structure and formation energy", "method": {"name": "r²SCAN", "program": "dft", "known_error": "On oxides and halides in our tests, it missed measured formation enthalpies by 0.07 eV per atom and volumes by 1% on average. Its competing phases and elements may have used any of our builds. Put on one zero, their energies agreed within 0.13 meV per atom in nine of ten, but about one magnetic run in fifty ended in another state."}, "notes": ["A learned potential took the relaxation's first steps, and DFT finished it. No distortion of lower symmetry was looked for, except any that an order of spins or orbitals brings, so the crystal may be unstable against one.", "The hull is built from a list of measured and predicted phases of these elements, in the same method. Most of those were relaxed by a learned potential and then loosely by DFT, which in a few left the potential's cell as it was.", "A label such as O1 counts that element's sites, in the structure's order.", "Our list of phases has no other structure of this formula, so none was compared.", "The gap in r²SCAN is typically 20 to 30% too narrow, by our tests."], "values": {"formation_energy_eV_per_atom": -3.435, "energy_above_hull_meV_per_atom": 0, "cohesive_energy_eV_per_atom": 6.26, "band_gap_eV": 6.18, "gap_is_direct": true, "least_direct_gap_eV": 6.18, "density_g_per_cm3": 3.44, "volume_Å3_per_atom": 10.76, "magnetic_order": "none", "dimensions_of_bonding": 3, "is_polar": false, "nearest_neighbours_Å": {"Si–O": 1.63, "Al–F": 1.82, "Ca–F": 2.28}, "neighbours": {"Ca": "1 F at 2.28 Å, 8 O (6 at 2.33 to 2.56 and 2 at 3.23 Å) and 1 Si at 2.97 Å [2 more O at 3.48 Å]", "Al": "2 F at 1.82 Å and 4 O (2 at 1.87 and 2 at 1.91 Å) [AlF₂O₄ octahedron]", "Si": "4 O (2 at 1.63 and 2 at 1.64 Å) [SiO₄ tetrahedron, angles 103 to 111°]", "O1": "1 Si at 1.64 Å, 1 Al at 1.91 Å (Si–O–Al 128°) and 2 Ca at 2.38 and 2.56 Å", "O2": "1 Si at 1.63 Å, 1 Al at 1.87 Å (Si–O–Al 145°) and 2 Ca at 2.33 and 3.23 Å", "F": "2 Al at 1.82 Å (143° apart) and 1 Ca at 2.28 Å"}, "shortest_distances_of_other_pairs_Å": {"Al–Si": 3.19, "Ca–Al": 3.26, "Al–Al": 3.46, "Si–Si": 3.77, "Ca–Ca": 3.89}, "lowest_mixture_of_other_formulas": [{"formula": "Ca3Al2Si3O12", "space_group": "Ia-3d", "share_of_atoms": 0.417, "formation_energy_eV_per_atom": -3.313, "structure_is_from": "the Materials Project"}, {"formula": "Al2SiO5", "space_group": "P-1", "share_of_atoms": 0.333, "formation_energy_eV_per_atom": -3.207, "structure_is_from": "the Materials Project"}, {"formula": "CaF2", "space_group": "Fm-3m", "share_of_atoms": 0.188, "formation_energy_eV_per_atom": -4.245, "structure_is_from": "the Materials Project"}, {"formula": "SiO2", "space_group": "P3_221", "share_of_atoms": 0.062, "formation_energy_eV_per_atom": -3.021, "structure_is_from": "the Materials Project"}], "energy_above_that_mixture_meV_per_atom": -1}, "measured": ["Measured at an unlisted temperature: a = 6.438 Å, b = 8.506 Å, c = 6.915 Å and β = 114.68° (Troitzsch and Ellis, American Mineralogist 84, 1162, 1999; COD 9002205). The relaxed volume is 0.1% larger. In the measured cell, the relaxed fractional coordinates put every atom within 0.04 Å of its measured place.", "The measured enthalpy of formation is −3.534 eV per atom, the upper end of a range down to −3.541 eV, by thermodynamic data retrieval, taken here to be of the form with space group C2/c (assessed by Tropper et al., American Mineralogist, 2018).", "A measured enthalpy of formation is usually for about 298 K, and from the elements in their standard states. It includes zero-point motion and the heat that the compound and its elements take up from 0 K, which a calculated formation energy leaves out.", "Measured: formation enthalpy -3.534 eV/atom (298.15 K, thermodynamic retrieval using the calorimetric entropy).", "Measured: formation enthalpy -2733 kJ/mol (298.15 K, thermodynamic retrieval using the calorimetric entropy).", "Measured: formation enthalpy -2728 kJ/mol, or -3.534 eV/atom (298.15 K, thermodynamic retrieval using the calorimetric entropy).", "Measured: volume 10.75 Å³/atom (diffraction).", "Measured: volume 10.76 Å³/atom (diffraction)."], "structure": {"cell": {"a": 6.445, "b": 8.503, "c": 6.923, "beta": 114.81}, "sites": [["Ca", "4e", 0, 0.3356, 0.25], ["Al", "4a", 0, 0, 0], ["Si", "4e", 0, 0.6855, 0.25], ["O", "8f", 0.0981, 0.2054, 0.6113], ["O", "8f", 0.196, 0.4345, 0.9075], ["F", "4e", 0, 0.0676, 0.25]], "relaxed_in": "r²SCAN", "before_relaxation": {"source": "a measured one from the Crystallography Open Database", "space_group": "C2/c", "cell": {"a": 6.438, "b": 8.506, "c": 6.915, "beta": 114.68}, "sites": [["Ca", "4e", 0, 0.3363, 0.25], ["Al", "4a", 0, 0, 0], ["Si", "4e", 0, 0.686, 0.25], ["O", "8f", 0.0969, 0.2011, 0.6113], ["O", "8f", 0.1904, 0.4333, 0.9031], ["F", "4e", 0, 0.0709, 0.25]]}}, "notes_on_the_results": {"notes": ["Through its 8 O and 1 F, Ca shares edges with 4 Ca, 4 Al and 3 Si, and corners with 2 Al and 2 Si. Through its 4 O and 2 F, Al shares edges with 4 Ca, and corners with 2 Ca, 2 Al (Al–F–Al 143°) and 4 Si. Through its 4 O, Si shares edges with 3 Ca, and corners with 2 Ca and 4 Al.", "The formation energy is relative to fcc Ca, fcc Al, diamond Si, O₂ molecules and F₂ molecules.", "The relaxed crystal is itself among the listed phases, one from the Materials Project, and the Materials Project or the COD lists a sample in its space group.", "No moments survive from a start with parallel spins.", "The band gap is direct, at Γ."]}, "run_times": {"relaxation_and_ground_state": ["r²SCAN single point, 2 runs (16 atoms): 8 s (63 k-points, spin-polarised) and 15 s (245 k-points) on 4 vCPUs.", "r²SCAN relaxation (16 atoms, 63 k-points, 5 steps): 9 s on 4 vCPUs (AMD EPYC 9R45).", "r²SCAN single point with band energies, 2 runs (16 atoms, 63 k-points): 6 s (bands at 5 k-points) and 14 s (bands at 114 k-points) on 4 vCPUs.", "Together these used 3.5 vCPU-minutes."]}}